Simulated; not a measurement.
{"material": "amorphous SiO₂/largely crystalline HfO₂ with an oxide layer of Tb, at 10.9×10¹⁴ cations/cm²", "family": "thinner and thicker dipole layers between amorphous silica and largely crystalline hafnia", "design": {"dopant": "Tb", "codopant": null, "share": 50, "cations": 12}, "added_cations_1e14_per_cm2": {"Tb": 10.88}, "method": "Learned potentials made this structure. NEP89 quenched the two films, and PET-MAD relaxed them, and then, with every mass set to 25 u, melted the middle of the stack at 5000 K, held it at 3200 K for 4.5 ps, cooled it to 1400 K in 9 ps and then to 100 K, and relaxed it. r²SCAN in our DFT code at 500 eV (PAW, Γ point, dipole correction) then relaxed it for up to 12 steps, towards 0.12 eV/Å. Atoms tagged 0 stayed where the potentials put them, and those tagged 2 moved as one body. The undoped stacks' and crystalline oxides' values were calculated beforehand in our DFT code, with the same PAW files. A threshold shift is the vacuum step of a blank, which is the same stack with a layer of HfO₂, less this stack's. The learned potential is poor for open 4f shells, so it melted Y in place of Tb, and only the DFT relaxation tells the two apart. There Tb is trivalent, with its 4f electrons held in the core, so their levels are left out of the gap. The blank's layer has as many cations as this one. What HSE06 adds to the blank is taken from a blank with eight. No cell was tested for whether bonds still join the silica to the hafnia.", "check_against_measurements": "At this dose the method failed its check. With La, Al and Y, mean shifts from the blank were 0.37 V off, where predicting no shift gives 0.29, though the three came out in the measured order. From the stack with no layer, which wasn't the check's zero, they were 0.20 V off. The measured values were interpolated or scaled from other doses, and the other elements and quantities are unchecked at this one. No measured shift was compared for Tb.", "limits": "There is no silicon channel, gate metal or fixed charge, and the layer was put at the interface by hand. The potentials have no explicit long-range electrostatics. PET-MAD's energies favour large dipoles more than r²SCAN's do, so it probably exaggerates differences between layers. The slab's free faces can set its gap. The melt's height is fixed by an assumed volume for each oxide, which the added thickness mostly repeats.", "note": "This is one small glass. Its step scatters from glass to glass by 0.6 to 1.2 V, depending on the layer, so only the mean of many is a prediction. A state's shares are as our DFT code divides it among the atoms, and another division would give other shares.", "caution": "Some of these results are doubtful; see the notes after them.", "zero_of_the_shifts": "The blank only adds HfO₂ to HfO₂, which should shift nothing, yet its vacuum step lies 0.41 ± 0.05 V from that of the stack with no layer, for an unknown cause. So the zero of these shifts is unsure by about that much, and those from the blank were mostly more negative than the measured ones.", "threshold_shift_of_all_cells_V": {"mean": -0.633, "standard_error": 0.089, "cells": 128, "mean_from_the_stack_with_no_layer": -0.223}, "r2SCAN": {"vacuum_step_hafnia_less_silica_eV": -0.17, "slab_gap_eV": 4.053, "highest_filled_state_shares": {"Si": 0.0, "O": 0.95, "Hf": 0.04, "Tb": 0.0}, "lowest_empty_state_shares": {"Si": 0.04, "O": 0.61, "Hf": 0.08, "Tb": 0.28}, "threshold_shift_V": -1.583, "largest_force_left_eV_per_angstrom": 0.117, "dopants": {"Tb": {"effective_coordination_number": 5.2, "oxygen_bond_angstrom": 2.267, "share_of_its_oxygens_on_Si": 0.48, "share_of_its_oxygens_on_Hf": 0.48}}, "Si_O_Si_bridges": 40, "oxygens_on_one_Si": 16, "O_O_bonds": 0}, "structure_from_the_learned_potentials": {"cell_angstrom": [10.5, 10.5, 31.0], "elements": "Si O O O O O O O O O Si O Si O O Si Si Si O O O O Si O O O O O Si O O Si O O O Si Si O O O O O O O O Si O Si O O Si Si Si O Si Si Si Si O O Si O O Si O O O Si O O Si O O O Hf Hf Hf O O Hf Hf O O O O Hf O O O Hf O O Hf O O O Hf O O Hf Hf Hf O Hf O O O O Hf O Hf O O O Hf Hf O O O O Hf O Hf O Hf O O O O Hf O O O O O O O Hf O O O O Hf Hf O O O O O O Tb O Tb Tb Tb O Tb Tb O O Tb O O Tb O Tb O Tb O O Tb Tb O O", "tags": "101111111000101100001001001001001111110001001000101111111000110011000111211211111111222211121212121221211221222221112122212122121222112111211222111111111111111111111111111111", "positions_angstrom": [[7.41, 5.551, 11.302], [1.604, 3.578, 8.826], [9.17, 1.522, 9.88], [0.865, 2.483, 11.074], [7.485, 6.497, 12.679], [8.102, 9.594, 9.954], [6.981, 0.892, 11.378], [5.875, 5.161, 10.825], [5.527, 9.35, 10.736], [5.848, 6.997, 9.189], [1.526, 3.075, 7.293], [8.261, 9.441, 5.562], [10.331, 1.215, 10.99], [1.726, 1.472, 7.228], [7.383, 7.92, 14.877], [1.355, 5.949, 14.136], [8.939, 3.014, 6.208], [4.393, 4.19, 7.235], [9.164, 0.213, 7.685], [5.529, 4.785, 6.177], [3.267, 3.555, 10.91], [5.599, 0.946, 6.391], [9.341, 0.075, 6.068], [10.328, 6.396, 14.368], [7.541, 5.536, 7.746], [2.897, 3.779, 6.63], [0.015, 0.211, 15.295], [0.413, 10.182, 5.806], [8.28, 0.438, 9.006], [1.573, 4.377, 14.044], [4.138, 5.215, 8.468], [7.196, 8.347, 6.194], [1.192, 5.147, 10.79], [7.468, 9.114, 12.579], [0.567, 10.352, 10.452], [3.827, 9.89, 15.933], [1.491, 9.249, 9.693], [2.364, 6.768, 15.148], [1.435, 9.415, 8.046], [3.192, 10.084, 6.157], [8.231, 4.339, 5.505], [9.775, 1.212, 12.524], [5.116, 2.912, 7.931], [6.744, 0.899, 8.72], [8.131, 6.428, 10.098], [7.1, 5.345, 6.187], [7.702, 2.66, 7.232], [7.386, 6.855, 8.69], [4.161, 1.16, 10.641], [7.171, 6.848, 5.506], [1.735, 3.672, 10.407], [4.811, 5.913, 9.795], [3.956, 2.341, 11.769], [8.194, 4.331, 11.995], [4.349, 10.193, 10.002], [6.813, 7.821, 13.358], [7.015, 9.849, 11.161], [1.708, 10.411, 6.789], [7.702, 8.119, 7.724], [9.097, 1.572, 5.416], [1.042, 0.252, 16.592], [2.978, 1.974, 13.032], [4.488, 10.1, 8.386], [6.295, 1.896, 7.529], [1.144, 7.72, 10.184], [5.353, 2.724, 12.502], [5.653, 8.899, 6.212], [4.717, 10.113, 6.777], [10.487, 3.394, 6.719], [3.528, 6.513, 10.612], [1.939, 6.553, 11.007], [2.975, 9.401, 10.33], [4.696, 6.002, 25.583], [1.113, 6.019, 21.848], [5.994, 4.153, 17.272], [6.135, 9.505, 24.057], [6.256, 0.798, 17.744], [3.6, 10.182, 14.352], [1.012, 7.912, 19.739], [7.85, 0.788, 21.384], [2.404, 7.766, 21.393], [3.712, 7.827, 19.672], [6.548, 0.8, 19.791], [6.436, 2.467, 21.848], [2.254, 6.004, 25.532], [0.884, 2.504, 24.051], [9.947, 9.504, 25.583], [5.02, 0.755, 23.765], [3.829, 4.14, 19.834], [5.089, 2.534, 20.277], [6.453, 5.961, 21.912], [10.269, 7.754, 23.769], [5.064, 9.443, 20.232], [5.021, 7.753, 23.77], [6.471, 4.189, 19.758], [10.27, 4.255, 23.767], [0.115, 9.806, 19.894], [2.254, 2.505, 25.525], [2.358, 9.632, 16.632], [8.8, 4.253, 25.16], [6.138, 2.504, 24.062], [10.434, 2.513, 20.233], [9.947, 6.004, 25.583], [7.697, 7.739, 21.47], [3.599, 6.077, 21.658], [5.02, 4.253, 23.769], [2.296, 0.752, 23.57], [9.248, 0.877, 19.886], [0.886, 6.005, 24.057], [2.254, 9.508, 25.53], [3.548, 4.252, 25.158], [7.505, 2.507, 25.539], [7.548, 4.25, 23.576], [6.546, 7.794, 19.797], [2.604, 4.286, 21.549], [7.828, 4.318, 21.269], [7.548, 0.76, 23.576], [1.368, 0.897, 19.978], [7.547, 7.754, 23.575], [4.695, 9.503, 25.581], [3.548, 0.752, 25.155], [6.427, 9.556, 21.866], [6.134, 6.003, 24.059], [8.908, 2.597, 21.663], [3.549, 7.752, 25.159], [7.505, 9.508, 25.53], [4.93, 2.548, 18.175], [2.298, 4.256, 23.571], [1.12, 9.557, 21.834], [8.8, 7.754, 25.159], [9.948, 2.503, 25.58], [10.269, 0.754, 23.765], [8.868, 6.167, 21.102], [9.184, 4.117, 19.574], [4.696, 2.502, 25.584], [3.699, 2.539, 21.802], [8.938, 9.267, 21.078], [2.614, 0.754, 21.539], [7.505, 6.005, 25.532], [4.728, 0.64, 16.374], [1.145, 2.474, 21.976], [2.298, 7.754, 23.575], [0.885, 9.504, 24.055], [8.801, 0.754, 25.16], [1.692, 5.516, 17.849], [5.098, 3.727, 15.649], [4.459, 8.366, 15.986], [6.975, 1.174, 14.393], [7.488, 9.927, 16.848], [0.36, 2.647, 18.16], [7.647, 2.306, 12.66], [0.262, 10.157, 17.878], [2.362, 3.436, 18.053], [8.363, 10.146, 14.904], [0.895, 2.302, 14.124], [9.453, 3.366, 14.881], [0.16, 5.854, 19.825], [2.904, 7.195, 17.46], [7.73, 5.149, 16.565], [1.881, 6.803, 12.651], [3.401, 8.113, 13.752], [5.27, 7.626, 13.145], [5.05, 6.042, 17.711], [6.371, 7.951, 17.151], [3.645, 9.393, 21.724], [5.098, 6.013, 20.089], [4.066, 0.738, 20.065], [4.779, 1.918, 14.51], [1.347, 4.052, 20.019], [7.35, 2.458, 17.298], [8.568, 5.312, 14.426], [9.186, 3.447, 17.15], [1.833, 1.684, 16.233], [5.296, 9.49, 18.222]]}, "structure_after_r2SCAN": {"cell_angstrom": [10.5, 10.5, 31.0], "elements": "Si O O O O O O O O O Si O Si O O Si Si Si O O O O Si O O O O O Si O O Si O O O Si Si O O O O O O O O Si O Si O O Si Si Si O Si Si Si Si O O Si O O Si O O O Si O O Si O O O Hf Hf Hf O O Hf Hf O O O O Hf O O O Hf O O Hf O O O Hf O O Hf Hf Hf O Hf O O O O Hf O Hf O O O Hf Hf O O O O Hf O Hf O Hf O O O O Hf O O O O O O O Hf O O O O Hf Hf O O O O O O Tb O Tb Tb Tb O Tb Tb O O Tb O O Tb O Tb O Tb O O Tb Tb O O", "tags": "101111111000101100001001001001001111110001001000101111111000110011000111211211111111222211121212121221211221222221112122212122121222112111211222111111111111111111111111111111", "positions_angstrom": [[7.424, 5.572, 11.24], [1.604, 3.578, 8.826], [9.199, 1.544, 9.813], [0.849, 2.516, 11.09], [7.566, 6.585, 12.54], [8.104, 9.604, 9.951], [7.049, 0.969, 11.335], [5.875, 5.184, 10.81], [5.529, 9.426, 10.75], [5.848, 6.997, 9.189], [1.526, 3.075, 7.293], [8.261, 9.441, 5.562], [10.32, 1.232, 10.948], [1.726, 1.472, 7.228], [7.434, 7.903, 14.766], [1.355, 6.001, 14.068], [8.939, 3.014, 6.208], [4.393, 4.19, 7.235], [9.164, 0.213, 7.685], [5.529, 4.785, 6.177], [3.276, 3.628, 10.825], [5.599, 0.946, 6.391], [9.341, 0.075, 6.068], [10.347, 6.464, 14.361], [7.541, 5.536, 7.746], [2.897, 3.779, 6.63], [0.083, 0.278, 15.029], [0.413, 10.182, 5.806], [8.28, 0.438, 9.006], [1.554, 4.427, 13.961], [4.138, 5.215, 8.468], [7.196, 8.347, 6.194], [1.151, 5.166, 10.734], [7.47, 9.187, 12.555], [0.583, 10.379, 10.44], [3.846, 9.907, 15.697], [1.497, 9.268, 9.687], [2.41, 6.826, 14.996], [1.435, 9.415, 8.046], [3.192, 10.084, 6.157], [8.231, 4.339, 5.505], [9.74, 1.193, 12.458], [5.116, 2.912, 7.931], [6.744, 0.899, 8.72], [8.173, 6.425, 10.046], [7.1, 5.345, 6.187], [7.702, 2.66, 7.232], [7.386, 6.855, 8.69], [4.161, 1.226, 10.524], [7.171, 6.848, 5.506], [1.721, 3.697, 10.398], [4.799, 5.922, 9.794], [3.99, 2.406, 11.652], [8.202, 4.366, 11.932], [4.346, 10.226, 9.991], [6.839, 7.845, 13.265], [7.023, 9.928, 11.151], [1.708, 10.411, 6.789], [7.702, 8.119, 7.724], [9.097, 1.572, 5.416], [1.095, 0.308, 16.332], [2.982, 2.041, 12.877], [4.488, 10.1, 8.386], [6.295, 1.896, 7.529], [1.132, 7.74, 10.126], [5.383, 2.768, 12.38], [5.653, 8.899, 6.212], [4.717, 10.113, 6.777], [10.487, 3.394, 6.719], [3.503, 6.538, 10.584], [1.902, 6.566, 10.952], [2.976, 9.429, 10.341], [4.722, 6.059, 25.231], [1.126, 6.084, 21.474], [6.009, 4.232, 17.035], [6.16, 9.562, 23.705], [6.304, 0.836, 17.428], [3.584, 10.207, 14.122], [1.105, 7.974, 19.327], [7.868, 0.848, 21.05], [2.433, 7.818, 21.058], [3.768, 7.885, 19.388], [6.569, 0.873, 19.464], [6.46, 2.521, 21.504], [2.28, 6.061, 25.18], [0.91, 2.561, 23.699], [9.972, 9.561, 25.231], [5.046, 0.812, 23.413], [3.842, 4.196, 19.503], [5.104, 2.582, 19.944], [6.49, 6.013, 21.574], [10.295, 7.811, 23.417], [5.091, 9.503, 19.921], [5.047, 7.81, 23.418], [6.49, 4.229, 19.418], [10.296, 4.312, 23.415], [0.14, 9.839, 19.574], [2.28, 2.561, 25.173], [2.381, 9.673, 16.412], [8.826, 4.31, 24.808], [6.163, 2.561, 23.71], [10.462, 2.546, 19.909], [9.972, 6.06, 25.231], [7.729, 7.778, 21.127], [3.609, 6.124, 21.352], [5.046, 4.31, 23.417], [2.322, 0.809, 23.218], [9.276, 0.914, 19.578], [0.911, 6.062, 23.705], [2.28, 9.565, 25.178], [3.574, 4.308, 24.805], [7.531, 2.564, 25.187], [7.574, 4.306, 23.224], [6.598, 7.835, 19.435], [2.613, 4.338, 21.205], [7.854, 4.363, 20.932], [7.574, 0.816, 23.224], [1.389, 0.932, 19.643], [7.573, 7.811, 23.223], [4.721, 9.56, 25.229], [3.574, 0.809, 24.803], [6.468, 9.605, 21.521], [6.16, 6.06, 23.707], [8.934, 2.65, 21.336], [3.575, 7.809, 24.806], [7.531, 9.564, 25.178], [4.928, 2.604, 17.84], [2.324, 4.312, 23.219], [1.141, 9.593, 21.482], [8.825, 7.81, 24.807], [9.974, 2.559, 25.228], [10.295, 0.81, 23.413], [8.881, 6.207, 20.731], [9.2, 4.138, 19.238], [4.721, 2.558, 25.232], [3.723, 2.598, 21.459], [8.976, 9.278, 20.72], [2.64, 0.808, 21.196], [7.531, 6.062, 25.18], [4.733, 0.656, 16.14], [1.173, 2.527, 21.629], [2.323, 7.81, 23.223], [0.911, 9.561, 23.703], [8.826, 0.81, 24.808], [1.651, 5.573, 17.536], [5.184, 3.875, 15.352], [4.485, 8.4, 15.736], [6.93, 1.17, 14.373], [7.57, 9.942, 16.678], [0.399, 2.647, 17.836], [7.682, 2.37, 12.722], [0.246, 10.204, 17.564], [2.391, 3.508, 17.726], [8.425, 10.15, 14.742], [0.881, 2.32, 13.913], [9.359, 3.362, 14.594], [0.182, 5.909, 19.446], [2.877, 7.302, 17.253], [7.748, 5.244, 16.387], [1.802, 6.829, 12.567], [3.431, 8.137, 13.538], [5.322, 7.588, 13.002], [5.039, 6.084, 17.45], [6.405, 7.945, 16.971], [3.669, 9.453, 21.406], [5.118, 6.06, 19.79], [4.09, 0.787, 19.737], [4.705, 2.01, 14.391], [1.354, 4.092, 19.675], [7.365, 2.532, 17.056], [8.561, 5.402, 14.279], [9.199, 3.51, 16.905], [1.923, 1.719, 15.959], [5.3, 9.549, 17.933]]}, "notes_on_the_results": {"known_limit": "Where our DFT code holds a lanthanide's 4f shell in the core, it uses pslibrary's PAW files with an added f projector. That projector was set by agreement with VASP, so a repeat in VASP isn't wholly independent. "}, "run_times": ["melt and quench of 2 cells with the learned potential PET-MAD, 64 runs (174 atoms): 2,714 to 5,619 s each on 4 vCPUs (AMD EPYC, Intel Xeon).", "r²SCAN relaxation in our DFT code, 128 runs (174 atoms): 144 to 793 s each on 16 vCPUs (AMD EPYC, Intel Xeon).", "HSE06 single point in our DFT code, 4 runs (174 atoms): 538 to 1,112 s each on 16 vCPUs (AMD EPYC, Intel Xeon)."]}